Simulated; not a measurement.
{"formula": "Ca4ZnGa", "space_group": "P4/mmm", "property": "Bader charges", "method": {"name": "r²SCAN, with Bader's analysis of the density", "program": "our DFT code", "known_error": "In our tests on over 100 crystals, our DFT code's and VASP's mean charges of an element differed by 0.01 e in the median, and by about 0.3 e at most, in perchlorates, where our DFT code's match a calculation with all the electrons."}, "notes": ["Sites are numbered by element in the order of the structure's list, and are given only where an element's atoms differ by 0.05 e or more.", "A Bader charge is not an oxidation state: in a salt it's usually smaller, and in an alloy it also counts how the atoms share the space.", "Our own script averages the atoms' charges, and gives any maximum of the density on a bond between two like atoms of a non-metal or metalloid to those atoms.", "Electrons between the atoms, as in an electride, count as an atom's unless the density has a maximum there."], "caution": "The crystal's structure or ground state is in some doubt; see the notes after the results.", "structure": {"cell": {"a": 3.683, "c": 13.361}, "sites": [["Ca", "2g", 0, 0, 0.367], ["Ca", "2h", 0.5, 0.5, 0.1331], ["Zn", "1a", 0, 0, 0], ["Ga", "1d", 0.5, 0.5, 0.5]], "relaxed_in": "r²SCAN", "starting_structure": "a calculated one from the Alexandria database"}, "values": {"mean_charges_e": {"Ca": 1.15, "Zn": -2.45, "Ga": -2.14}, "charges_of_unlike_sites_e": {"Ca1": 1.18, "Ca2": 1.12}, "mean_basin_volumes_Å3": {"Ca": 19.8, "Zn": 54.2, "Ga": 48.0}}, "ground_state": {"method": "r²SCAN", "program": "our DFT code", "energy_above_hull_meV_per_atom": 33, "magnetic_order": "ferromagnetic", "kind_of_order_is_decided_in_this_method": false}, "notes_on_the_results": {"notes": ["The remaining notes are on the crystal's structure and ground state.", "The magnetic order is undecided, since the lowest states are too close to rank with confidence. DFT often gives a metal weak moments that the real one lacks, so this one's may not be real."]}, "run_times": {"this_property": ["Our DFT code, r²SCAN single point with Bader charges (6 atoms, 484 k-points, spin-polarised): 49 s on 4 vCPUs (AMD EPYC)."]}}